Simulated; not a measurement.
{"formula": "Ba3LuIr2O9", "space_group": "P6_3/mmc", "property": "relaxed structure and formation energy", "method": {"name": "r²SCAN", "program": "our DFT code", "known_error": "On oxides and halides in our tests, it missed measured formation enthalpies by 0.07 eV per atom and volumes by 1% on average. Its competing phases and elements may have used any of our builds. Put on one zero, their energies agreed within 0.13 meV per atom in nine of ten, but about one magnetic run in fifty ended in another state."}, "notes": ["A learned potential took the relaxation's first steps, and DFT finished it. No distortion of lower symmetry was looked for, except any that an order of spins or orbitals brings, so the crystal may be unstable against one.", "The values with spin–orbit coupling rest on a further run, with no atom moved and the spins started along c. All the others leave it out. In our tests on six compounds, our DFT code and VASP differed by 0.01 eV per atom on average in the coupling's effect on the formation energy.", "The hull is built from a list of measured and predicted phases of these elements, in the same method. Most of those were relaxed by a learned potential and then loosely by DFT, which in a few left the potential's cell as it was.", "In our tests the cohesive energies of 22 transition metals missed by 0.4 eV per atom on average, and a compound carries its elements' errors in proportion.", "The states at the Fermi level are averaged over about 0.1 eV.", "A label such as Ba1 counts that element's sites, in the structure's order.", "The formation energy is relative to bcc Ba, hcp Lu (ferromagnetic in r²SCAN, unlike the real metal; the moments lower that metal by about 25 meV per Lu atom), fcc Ir and O₂ molecules.", "Our list of phases has no other structure of this formula, so none was compared.", "Without a U, r²SCAN can turn an insulating oxide or halide with moments into a metal.", "r²SCAN can give a metal moments that are too large, or that the real one lacks, and can choose the wrong order."], "caution": "Some of these results are doubtful; see the notes after them.", "structure": {"cell": {"a": 5.854, "c": 14.438}, "sites": [["Ba", "2b", 0, 0, 0.25], ["Ba", "4f", "1/3", "2/3", 0.0909], ["Lu", "2a", 0, 0, 0], ["Ir", "4f", "1/3", "2/3", 0.664], ["O", "6h", 0.5084, 0.0168, 0.25], ["O", "12k", 0.1751, 0.3502, 0.5858]], "relaxed_in": "r²SCAN", "before_relaxation": {"source": "a calculated one from the Materials Project", "space_group": "P6_3/mmc", "cell": {"a": 5.866, "c": 14.445}, "sites": [["Ba", "2b", 0, 0, 0.25], ["Ba", "4f", "1/3", "2/3", 0.0903], ["Lu", "2a", 0, 0, 0], ["Ir", "4f", "1/3", "2/3", 0.6633], ["O", "6h", 0.5081, 0.0162, 0.25], ["O", "12k", 0.1741, 0.3482, 0.5849]]}}, "values": {"formation_energy_eV_per_atom": -2.374, "energy_above_hull_meV_per_atom": 0, "cohesive_energy_eV_per_atom": 5.72, "band_gap_eV": 0.0, "states_at_fermi_level_per_eV_per_atom": 0.28, "unenhanced_sommerfeld_coefficient_mJ_per_K2_per_mol_of_atoms": 0.66, "density_g_per_cm3": 8.65, "volume_Å3_per_atom": 14.28, "magnetic_order": "ferromagnetic", "kind_of_order_is_decided_in_this_method": false, "net_moment_μB_per_formula_unit": 0.94, "formation_energy_with_spin_orbit_eV_per_atom": -2.388, "band_gap_with_spin_orbit_eV": 0.0, "states_at_fermi_level_with_spin_orbit_per_eV_per_atom": 0.38, "dimensions_of_bonding": 3, "is_polar": false, "nearest_neighbours_Å": {"Ir–O": 1.96, "Lu–O": 2.16, "Ba–O": 2.9}, "neighbours": {"Ba1": "12 O (6 at 2.93 and 6 at 2.96 Å) [BaO₁₂ anticuboctahedron]", "Ba2": "12 O (3 at 2.90, 6 at 2.93 and 3 at 3.01 Å) [BaO₁₂ cuboctahedron]", "Lu": "6 O at 2.16 Å [LuO₆ octahedron]", "Ir": "6 O (3 at 1.96 and 3 at 2.03 Å) and 1 Ir at 2.48 Å [IrO₆ octahedron]", "O1": "2 Ir at 2.03 Å (75° apart) and 4 Ba (2 at 2.90 and 2 at 2.93 Å)", "O2": "1 Ir at 1.96 Å, 1 Lu at 2.16 Å and 4 Ba (2 at 2.93, 1 at 2.96 and 1 at 3.01 Å)"}, "shortest_distances_of_other_pairs_Å": {"Ba–Ir": 3.54, "Ba–Lu": 3.61}, "lowest_mixture_of_other_formulas": [{"formula": "Ba4LuIr3O12", "space_group": "C2/m", "share_of_atoms": 0.667, "formation_energy_eV_per_atom": -2.24, "structure_is_by_analogy": true}, {"formula": "Ba2LuIrO6", "space_group": "Fm-3m", "share_of_atoms": 0.333, "formation_energy_eV_per_atom": -2.635, "structure_is_from": "the Materials Project"}], "energy_above_that_mixture_meV_per_atom": -2}, "notes_on_the_results": {"notes": ["Through its 12 O, Ba1 shares faces with 6 Ba, 2 Lu and 6 Ir, and corners with 12 Ba. Through its 12 O, Ba2 shares faces with 7 Ba, 3 Lu and 4 Ir, and corners with 9 Ba and 3 Ir. Through its 6 O, Lu shares faces with 8 Ba, and corners with 6 Ir. Through its 6 O, Ir shares faces with 7 Ba and 1 Ir, and corners with 3 Ba and 3 Lu.", "The relaxed crystal is itself among the listed phases, one from the Materials Project, and the Materials Project or the COD lists a sample in its space group.", "The magnetic order is undecided, since the lowest states are too close to rank with confidence."]}, "run_times": {"relaxation_and_ground_state": ["Our DFT code, r²SCAN single point, 3 runs (30 atoms): from 22 s (108 k-points, light settings) to 30 s (32 k-points, spin-polarised) on 4 vCPUs (AMD EPYC), summing to 81 s.", "Our DFT code, r²SCAN single point, 16 runs (spin-polarised): from 13 s (30 atoms, 108 k-points, light settings) to 54 s (30 atoms, 324 k-points) on 16 vCPUs (AMD EPYC), summing to 7.5 min.", "Our DFT code, r²SCAN relaxation (30 atoms, 147 k-points, spin-polarised, 6 steps): 29 s on 16 vCPUs (AMD EPYC).", "Our DFT code, r²SCAN single point with band energies, 5 runs (30 atoms, 324 k-points, spin-polarised): from 40 s (bands at 12 k-points) to 1.8 min (bands at 161 k-points) on 16 vCPUs (AMD EPYC), summing to 4.6 min.", "Our DFT code, r²SCAN single point with density of states (30 atoms, 50 k-points, 400-point k-mesh for the density of states, spin-polarised): 31 s on 16 vCPUs (AMD EPYC).", "Our DFT code, r²SCAN+SOC single point with density of states (30 atoms, 50 k-points, 400-point k-mesh for the density of states): 91 s on 16 vCPUs (AMD EPYC).", "Together these used 4.0 vCPU-hours."]}}